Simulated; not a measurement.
{"formula": "Ca2PdAlO6", "space_group": "P2_1/c", "property": "magnetic ground state among collinear orders", "method": {"name": "r²SCAN", "program": "dft", "known_error": "On oxides and halides that come out as metals without a U in our tests, it told rightly whether a magnet has a net moment or is an antiferromagnet in 25 of 44, and gave moments to 32 of 38 that have no magnetic order. Its competing phases and elements may have used any of our builds. Put on one zero, their energies agreed within 0.13 meV per atom in nine of ten, but about one magnetic run in fifty ended in another state."}, "caution": "Some of these results are doubtful; see the notes after them.", "structure": {"cell": {"a": 5.308, "b": 5.387, "c": 9.193, "beta": 125.19}, "sites": [["Ca", "4e", 0.2394, 0.0485, 0.7498], ["Pd", "2a", 0, 0, 0], ["Al", "2d", 0.5, 0, 0.5], ["O", "4e", 0.1685, 0.2009, 0.4585], ["O", "4e", 0.2576, 0.7126, 0.457], ["O", "4e", 0.3376, 0.0173, 0.256]], "relaxed_in": "r²SCAN", "starting_structure": "a calculated one from the Alexandria database"}, "values": {"magnetic_order": "none", "kind_of_order_is_decided_in_this_method": false, "net_moment_μB_per_formula_unit": 0.0, "list_of_orders": [{"order": "no moments", "energy_meV_per_magnetic_atom": -2.8}, {"order": "parallel spins (0.2 μB on Pd)", "energy_meV_per_magnetic_atom": 0}]}, "ground_state": {"method": "r²SCAN", "program": "dft", "energy_above_hull_meV_per_atom": 75}, "notes_on_the_results": {"notes": ["By their coarse meshes of k-points, the list's energies can be several meV off.", "The magnetic order is undecided, since the lowest states are too close to rank with confidence. One of them has a net moment of 0.9 μB per formula unit, and the values are for another.", "This is the lowest state found from nine collinear starts. The list's distances and energies, per Pd, are from rougher runs with fewer k-points, on the structure relaxed from parallel spins. With the two compared states relaxed and with the full k-points, this state lies 0.8 meV per Pd below parallel spins."]}}